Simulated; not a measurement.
{"material": "amorphous SiO₂/largely crystalline HfO₂ with an oxide layer of Y", "family": "dipole layers between amorphous silica and largely crystalline hafnia", "design": {"dopant": "Y", "codopant": null, "share": 50}, "added_cations_1e14_per_cm2": {"Y": 7.26}, "method": "Learned potentials made this structure. NEP89 quenched the two films, and PET-MAD relaxed them, and then, with every mass set to 25 u, melted the middle of the stack at 5000 K, held it at 3200 K for 4.5 ps, cooled it to 1400 K in 9 ps and then to 100 K, and relaxed it. r²SCAN at 500 eV (PAW, Γ point, dipole correction) then relaxed it for up to 12 steps, towards 0.12 eV/Å. Atoms tagged 0 stayed where the potentials put them, and those tagged 2 moved as one body. The undoped stacks' and crystalline oxides' values were calculated beforehand in the DFT code, with the same PAW files. A threshold shift is the vacuum step of a blank, which is the same stack with a layer of HfO₂, less this stack's.", "check_against_measurements": "This method missed its check: for six elements, differences between mean shifts were 0.32 V off, where 0.25 was allowed and predicting no change gives 0.44. That supports a large change's direction, and not its size. The other quantities are unchecked. Measured with Y alone, in other stacks: −0.14 V for 0.1 nm of its oxide, and −0.22 V for 0.7 nm (Zheng et al., IEEE Transactions on Electron Devices, 2022).", "limits": "There is no silicon channel, gate metal or fixed charge, and the layer was put at the interface by hand. The potentials have no explicit long-range electrostatics. PET-MAD's energies favour large dipoles more than r²SCAN's do, so it probably exaggerates differences between layers. The slab's free faces can set its gap. The melt's height is fixed by an assumed volume for each oxide, which the added thickness mostly repeats.", "note": "This is one small glass. Its step scatters from glass to glass by 0.6 to 1.2 V, depending on the layer, so only the mean of many is a prediction. A state's shares are as the DFT code divides it among the atoms, and another division would give other shares.", "zero_of_the_shifts": "The blank only adds HfO₂ to HfO₂, which should shift nothing, yet its vacuum step lies 0.26 ± 0.05 V from that of the stack with no layer, for an unknown cause. So the zero of these shifts is unsure by about that much, and those from the blank were mostly more negative than the measured ones.", "threshold_shift_of_all_cells_V": {"mean": -0.468, "standard_error": 0.07, "cells": 128, "mean_from_the_stack_with_no_layer": -0.203}, "r2SCAN": {"vacuum_step_hafnia_less_silica_eV": -1.242, "slab_gap_eV": 4.555, "highest_filled_state_shares": {"Si": 0.0, "O": 0.95, "Hf": 0.05, "Y": 0.0}, "lowest_empty_state_shares": {"Si": 0.0, "O": 0.39, "Hf": 0.6, "Y": 0.0}, "threshold_shift_V": -0.675, "largest_force_left_eV_per_angstrom": 0.073, "dopants": {"Y": {"effective_coordination_number": 5.38, "oxygen_bond_angstrom": 2.254, "share_of_its_oxygens_on_Si": 0.4, "share_of_its_oxygens_on_Hf": 0.74}}, "Si_O_Si_bridges": 41, "oxygens_on_one_Si": 14, "O_O_bonds": 0}, "structure_from_the_learned_potentials": {"cell_angstrom": [10.5, 10.5, 29.0], "elements": "Si Si O O Si O Si O O O O O Si O O O Si O O O O Si O O Si O O O O O Si O O O O O O Si O O Si O O O Si O O O O O O Si O Si O O O Si O Si Si O Si Si Si Si Si O Si O Si O O O O Hf O Hf O O Hf O O Hf Hf Hf O Hf Hf O Hf O O O O O O O O Hf Hf O O O Hf Hf O Hf O O O O O Hf O O Hf Hf O O O Hf O O O O O Hf O O O Hf Hf O O O O Hf Hf Hf O O O O O O O Y O O O O Y O O Y O Y O Y Y O Y Y", "tags": "11101100101010010100111100111001100011101110011100100000011110100000011022212222111112112111122221212221221222112112221111211121112221221121212111111111111111111111", "positions_angstrom": [[10.394, 8.899, 10.451], [9.508, 4.624, 12.486], [9.65, 7.536, 9.94], [8.092, 8.083, 7.693], [0.274, 3.018, 9.016], [1.329, 3.377, 16.53], [3.524, 4.917, 7.718], [3.116, 3.634, 6.774], [1.338, 9.114, 9.669], [4.098, 6.416, 5.227], [1.477, 1.122, 12.519], [0.769, 2.7, 5.798], [1.706, 1.938, 15.824], [2.774, 8.664, 6.197], [2.64, 6.227, 7.36], [7.653, 1.536, 9.612], [5.498, 5.743, 5.859], [0.753, 4.347, 9.747], [1.29, 6.825, 5.271], [4.812, 10.078, 5.791], [3.806, 8.495, 10.274], [4.851, 3.63, 10.085], [0.243, 5.673, 12.356], [2.99, 0.479, 10.549], [6.309, 0.128, 5.985], [5.06, 5.32, 7.366], [3.123, 6.722, 12.112], [2.973, 9.35, 12.622], [3.62, 4.49, 9.299], [6.863, 2.955, 7.428], [2.055, 2.389, 6.754], [5.224, 2.227, 9.307], [5.386, 8.276, 12.375], [10.346, 6.828, 7.612], [1.585, 2.335, 8.312], [8.13, 5.674, 8.706], [0.51, 1.878, 14.63], [8.95, 1.002, 10.385], [6.081, 5.836, 13.346], [6.619, 6.899, 5.803], [1.01, 2.552, 13.215], [10.174, 2.001, 10.131], [7.088, 6.764, 11.023], [3.594, 10.123, 8.226], [2.75, 7.057, 5.966], [8.525, 4.587, 11.202], [6.201, 4.492, 10.023], [9.405, 10.052, 9.873], [6.418, 1.572, 5.226], [9.166, 7.465, 5.371], [8.462, 0.866, 11.93], [3.431, 10.082, 6.62], [10.021, 4.987, 5.86], [7.791, 7.989, 6.086], [2.642, 0.963, 6.256], [6.151, 4.342, 5.252], [6.517, 0.387, 7.57], [3.808, 8.129, 11.874], [10.454, 8.938, 12.075], [2.882, 9.658, 9.613], [2.943, 0.414, 12.16], [9.66, 3.036, 7.781], [7.502, 5.393, 10.232], [9.029, 7.041, 8.532], [10.364, 6.546, 6.001], [6.956, 3.012, 5.795], [6.589, 1.735, 8.456], [8.534, 3.008, 5.399], [9.867, 3.431, 6.206], [10.131, 3.107, 12.603], [6.581, 7.142, 12.539], [7.341, 9.453, 5.532], [6.037, 7.314, 23.768], [8.429, 9.063, 21.761], [3.229, 0.313, 23.716], [3.122, 5.777, 19.624], [5.708, 2.064, 21.957], [9.846, 0.31, 22.246], [6.036, 0.314, 23.768], [3.18, 9.064, 21.759], [7.207, 5.838, 15.038], [1.389, 0.691, 16.757], [4.031, 3.861, 19.959], [3.173, 1.898, 19.638], [5.81, 7.285, 17.632], [7.181, 9.063, 23.346], [1.993, 7.55, 19.168], [8.1, 2.071, 19.558], [4.595, 7.313, 22.242], [9.44, 5.363, 18.045], [3.316, 8.97, 19.627], [7.126, 7.22, 19.186], [7.179, 0.202, 19.722], [5.708, 5.563, 21.956], [3.179, 2.064, 21.759], [0.787, 0.31, 23.772], [3.179, 5.566, 21.759], [6.648, 5.377, 16.926], [8.477, 3.814, 23.72], [8.282, 5.567, 19.674], [1.932, 5.56, 23.346], [6.036, 3.814, 23.77], [0.457, 9.062, 21.958], [7.251, 9.163, 17.481], [7.182, 5.562, 23.347], [1.932, 2.061, 23.346], [1.629, 5.166, 18.4], [7.181, 2.062, 23.347], [0.787, 3.811, 23.774], [3.228, 3.813, 23.714], [8.817, 5.071, 13.901], [4.41, 7.271, 20.179], [8.429, 2.064, 21.762], [4.262, 3.172, 13.752], [9.526, 2.03, 18.053], [3.229, 7.314, 23.718], [9.845, 7.311, 22.247], [4.596, 3.814, 22.242], [2.026, 0.002, 19.452], [7.042, 3.969, 19.66], [9.539, 7.304, 20.083], [0.16, 3.735, 18.296], [0.457, 5.561, 21.96], [4.228, 5.853, 17.894], [8.774, 6.935, 15.837], [9.881, 9.078, 14.975], [0.456, 2.062, 21.961], [7.919, 8.818, 15.556], [1.329, 2.392, 19.205], [3.11, 2.013, 15.066], [0.789, 7.311, 23.771], [1.934, 9.06, 23.345], [9.845, 3.811, 22.247], [4.508, 8.849, 17.984], [8.478, 7.314, 23.721], [8.478, 0.312, 23.719], [4.454, 0.286, 20.097], [8.38, 9.051, 19.507], [4.596, 0.315, 22.243], [0.366, 0.482, 18.475], [5.707, 9.064, 21.956], [9.625, 0.333, 20.131], [8.429, 5.565, 21.761], [6.887, 2.08, 17.933], [4.221, 1.146, 12.787], [6.149, 2.68, 13.815], [2.135, 3.678, 13.16], [5.708, 0.299, 18.12], [9.607, 3.808, 20.113], [4.193, 3.636, 11.561], [1.164, 6.639, 15.793], [7.777, 7.721, 13.523], [2.653, 5.178, 16.275], [6.186, 7.596, 15.675], [7.664, 10.477, 14.466], [10.267, 7.075, 14.107], [4.332, 4.494, 15.208], [9.848, 0.049, 13.494], [9.895, 9.204, 18.113], [2.16, 5.0, 11.274], [6.462, 0.858, 12.949], [4.178, 1.992, 17.959], [0.228, 7.146, 17.767], [5.559, 3.772, 17.994]]}, "structure_after_r2SCAN": {"cell_angstrom": [10.5, 10.5, 29.0], "elements": "Si Si O O Si O Si O O O O O Si O O O Si O O O O Si O O Si O O O O O Si O O O O O O Si O O Si O O O Si O O O O O O Si O Si O O O Si O Si Si O Si Si Si Si Si O Si O Si O O O O Hf O Hf O O Hf O O Hf Hf Hf O Hf Hf O Hf O O O O O O O O Hf Hf O O O Hf Hf O Hf O O O O O Hf O O Hf Hf O O O Hf O O O O O Hf O O O Hf Hf O O O O Hf Hf Hf O O O O O O O Y O O O O Y O O Y O Y O Y Y O Y Y", "tags": "11101100101010010100111100111001100011101110011100100000011110100000011022212222111112112111122221212221221222112112221111211121112221221121212111111111111111111111", "positions_angstrom": [[10.468, 8.864, 10.382], [9.596, 4.594, 12.374], [9.626, 7.538, 9.942], [8.092, 8.083, 7.693], [0.286, 3.04, 9.0], [1.564, 3.163, 16.331], [3.524, 4.917, 7.718], [3.116, 3.634, 6.774], [1.422, 8.912, 9.601], [4.098, 6.416, 5.227], [1.612, 1.177, 12.438], [0.769, 2.7, 5.798], [1.866, 1.719, 15.625], [2.774, 8.664, 6.197], [2.64, 6.227, 7.36], [7.666, 1.478, 9.595], [5.498, 5.743, 5.859], [0.786, 4.374, 9.701], [1.29, 6.825, 5.271], [4.812, 10.078, 5.791], [3.935, 8.5, 10.265], [4.864, 3.599, 10.058], [0.299, 5.672, 12.201], [2.908, 0.407, 10.473], [6.309, 0.128, 5.985], [5.06, 5.32, 7.366], [3.216, 6.694, 12.064], [3.03, 9.323, 12.588], [3.638, 4.476, 9.292], [6.863, 2.955, 7.428], [2.055, 2.389, 6.754], [5.22, 2.195, 9.292], [5.459, 8.251, 12.403], [10.346, 6.828, 7.612], [1.585, 2.335, 8.312], [8.13, 5.674, 8.706], [0.574, 1.818, 14.523], [9.014, 0.966, 10.302], [6.165, 5.764, 13.324], [6.619, 6.899, 5.803], [1.125, 2.572, 13.171], [10.18, 2.033, 10.109], [7.069, 6.723, 10.983], [3.594, 10.123, 8.226], [2.75, 7.057, 5.966], [8.549, 4.544, 11.148], [6.219, 4.44, 10.003], [9.568, 10.064, 9.745], [6.418, 1.572, 5.226], [9.166, 7.465, 5.371], [8.562, 0.753, 11.843], [3.431, 10.082, 6.62], [10.021, 4.987, 5.86], [7.791, 7.989, 6.086], [2.642, 0.963, 6.256], [6.151, 4.342, 5.252], [6.517, 0.387, 7.57], [3.892, 8.111, 11.86], [10.56, 8.938, 11.996], [2.917, 9.57, 9.58], [3.005, 0.373, 12.073], [9.66, 3.036, 7.781], [7.51, 5.356, 10.206], [9.029, 7.041, 8.532], [10.364, 6.546, 6.001], [6.956, 3.012, 5.795], [6.589, 1.735, 8.456], [8.534, 3.008, 5.399], [9.867, 3.431, 6.206], [10.276, 3.11, 12.491], [6.638, 7.084, 12.52], [7.341, 9.453, 5.532], [6.08, 7.13, 23.4], [8.472, 8.879, 21.393], [3.273, 0.129, 23.348], [3.153, 5.607, 19.27], [5.751, 1.88, 21.589], [9.889, 0.126, 21.878], [6.08, 0.13, 23.401], [3.223, 8.88, 21.391], [7.377, 5.758, 14.971], [1.515, 0.437, 16.481], [4.056, 3.682, 19.573], [3.192, 1.723, 19.288], [5.819, 7.157, 17.471], [7.224, 8.879, 22.978], [2.025, 7.378, 18.859], [8.12, 1.931, 19.185], [4.638, 7.13, 21.874], [9.484, 5.15, 17.687], [3.326, 8.81, 19.279], [7.14, 7.08, 19.004], [7.213, 0.092, 19.422], [5.751, 5.379, 21.588], [3.222, 1.881, 21.391], [0.831, 0.126, 23.404], [3.222, 5.383, 21.392], [6.806, 5.293, 16.846], [8.521, 3.63, 23.352], [8.278, 5.372, 19.285], [1.976, 5.377, 22.979], [6.08, 3.631, 23.402], [0.501, 8.878, 21.591], [7.265, 9.012, 17.334], [7.225, 5.379, 22.979], [1.976, 1.877, 22.979], [1.656, 5.018, 18.05], [7.225, 1.878, 22.979], [0.83, 3.628, 23.407], [3.271, 3.629, 23.347], [8.944, 5.006, 13.805], [4.467, 7.101, 19.791], [8.472, 1.88, 21.394], [4.427, 2.975, 13.627], [9.573, 1.852, 17.674], [3.272, 7.13, 23.35], [9.888, 7.127, 21.879], [4.639, 3.63, 21.874], [2.04, -0.168, 19.148], [7.062, 3.77, 19.311], [9.595, 7.113, 19.696], [0.211, 3.549, 17.961], [0.5, 5.377, 21.592], [4.248, 5.714, 17.548], [8.938, 6.882, 15.712], [10.004, 9.042, 14.839], [0.5, 1.878, 21.594], [8.065, 8.739, 15.461], [1.336, 2.203, 18.909], [3.207, 1.718, 14.762], [0.832, 7.127, 23.404], [1.977, 8.876, 22.978], [9.888, 3.627, 21.88], [4.509, 8.724, 17.64], [8.521, 7.13, 23.353], [8.521, 0.128, 23.351], [4.484, 0.116, 19.744], [8.405, 8.9, 19.199], [4.64, 0.131, 21.876], [0.389, 0.301, 18.151], [5.75, 8.88, 21.588], [9.666, 0.144, 19.785], [8.472, 5.381, 21.394], [6.915, 1.921, 17.551], [4.372, 1.056, 12.544], [6.285, 2.468, 13.642], [2.225, 3.74, 13.256], [5.728, 0.151, 17.817], [9.644, 3.633, 19.75], [4.206, 3.594, 11.533], [1.265, 6.528, 15.512], [7.89, 7.651, 13.424], [2.717, 5.029, 15.944], [6.332, 7.478, 15.538], [7.754, 10.372, 14.368], [10.38, 7.078, 13.919], [4.556, 4.086, 15.28], [9.951, 0.049, 13.426], [9.888, 9.05, 17.748], [2.214, 4.982, 11.242], [6.566, 0.623, 12.789], [4.17, 1.78, 17.595], [0.252, 6.966, 17.485], [5.532, 3.583, 17.539]]}, "run_times": ["melt and quench of 2 cells with the learned potential PET-MAD, 64 runs (164 atoms): 2,638 to 8,267 s each on 4 vCPUs (AMD EPYC, Intel Xeon).", "r²SCAN relaxation, 128 runs (164 atoms): 107 to 719 s each on 16 vCPUs (AMD EPYC, Intel Xeon).", "HSE06 single point, 4 runs (164 atoms): 399 to 619 s each on 16 vCPUs (AMD EPYC, Intel Xeon)."]}